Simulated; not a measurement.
{"formula": "Bi2Ga4O9", "space_group": "Pbam", "property": "relaxed structure and ground state", "method": {"name": "PBE", "program": "dft", "in_general": "The crystal is relaxed with density functional theory in a plane-wave PAW code, using PBE, a GGA functional, with spin. DFT starts from a learned potential's guess (PET-MAD or PET-OMat) where that lies near the starting structure, and from the starting structure too where the guess goes far. A few collinear magnetic orders are tried wherever a moment survives, and the relaxation keeps the starting symmetry unless such an order lowers it. All this is at 0 K, for perfectly ordered crystals, without zero-point energy, spin–orbit coupling, a Hubbard U or long-range dispersion forces.", "caveats": ["Spin–orbit coupling, which is left out, may narrow this gap. In our tests on 266 insulators with bismuth, pooled over methods from PBE and r²SCAN to hybrids and G₀W₀, it took 0.45 eV off the gap in the median, and up to 1.7."]}, "structure": {"cell": {"a": 8.058, "b": 8.465, "c": 6}, "sites": [["Bi", "4g", 0.1787, 0.3247, 0], ["Ga", "4e", 0, 0, 0.2587], ["Ga", "4h", 0.1483, 0.6619, 0.5], ["O", "2d", 0, 0.5, 0.5], ["O", "4g", 0.149, 0.0645, 0], ["O", "4h", 0.1331, 0.0903, 0.5], ["O", "8i", 0.1265, 0.7901, 0.2434]], "relaxed_in": "PBE", "starting_structure": "a measured one from the Crystallography Open Database", "before_relaxation": {"space_group": "Pbam", "cell": {"a": 7.93, "b": 8.305, "c": 5.898}, "sites": [["Bi", "4g", 0.1744, 0.3284, 0], ["Ga", "4e", 0, 0, 0.2588], ["Ga", "4h", 0.1482, 0.6622, 0.5], ["O", "2d", 0, 0.5, 0.5], ["O", "4g", 0.1471, 0.0722, 0], ["O", "4h", 0.1341, 0.0935, 0.5], ["O", "8i", 0.1305, 0.7922, 0.2432]]}}, "values": {"volume_Å3_per_atom": 13.64, "density_g_per_cm3": 6.82, "formation_energy_eV_per_atom": -1.628, "band_gap_eV": 2.93, "least_direct_gap_eV": 2.97, "magnetic_order": "none"}, "measured": ["Measured at 300 K: a = 7.930 Å, b = 8.305 Å and c = 5.898 Å (Liu et al., Inorganic Chemistry, 2015; COD 4342602). The relaxed volume is 5.4% larger. In the measured cell, the relaxed fractional coordinates put every atom within 0.07 Å of its measured place."], "notes_on_the_results": {"notes": ["Relaxed Bi₂Ga₄O₉: space group Pbam, 30 atoms in the primitive cell, 13.64 Å³ per atom, 6.82 g/cm³", "Neighbours: Bi has 6 O (4 at 2.16 to 2.46 and 2 at 3.02 Å) [4 more O at 3.62 to 3.64 Å]. Ga1 has 6 O (2 at 1.96, 2 at 2.04 and 2 at 2.05 Å) [GaO₆ octahedron, angles 81 to 98°]. Ga2 has 4 O (1 at 1.82, 1 at 1.86 and 2 at 1.89 Å) [GaO₄ tetrahedron, angles 106 to 112°]. O1 has 2 Ga at 1.82 Å (180° apart). O2 has 2 Ga at 2.04 Å and 2 Bi at 2.22 and 2.46 Å. O3 has 3 Ga (1 at 1.86 and 2 at 1.96 Å). O4 has 2 Ga at 1.89 and 2.05 Å and 2 Bi at 2.16 and 3.02 Å. The shortest Ga–Ga distance is 2.90 Å and Bi–Ga 3.36 Å.", "Formation energy: −1.628 eV per atom, from rhombohedral Bi (space group R-3m), α-Ga (space group Cmce) and O₂ molecules.", "Magnetism: no moments survive from a start with parallel spins.", "Band gap (PBE): 2.93 eV, indirect, from a point near k = (0.39, 0.08, 0) to the zone-boundary point k = (0, 0, 0.5). The least direct gap is 2.97 eV, at the zone-boundary point k = (0, 0, 0.5). Spin–orbit coupling, which is left out, may narrow this gap. In our tests on 266 insulators with bismuth, pooled over methods from PBE and r²SCAN to hybrids and G₀W₀, it took 0.45 eV off the gap in the median, and up to 1.7. Here k is in the reciprocal axes of the conventional cell."]}, "run_times": {"this_calculation": ["PBE single point, 2 runs (30 atoms): 14 s (24 k-points, spin-polarised) and 20 s (120 k-points) on 4 vCPUs (AMD EPYC).", "PBE relaxation (30 atoms, 24 k-points, 7 steps): 20 s on 4 vCPUs (AMD EPYC).", "PBE single point with band energies (30 atoms, 24 k-points, bands at 36 k-points): 11 s on 16 vCPUs (Intel Xeon).", "PBE single point with band energies, 2 runs (30 atoms, 24 k-points): 11 s (bands at 8 k-points) and 11 s (bands at 7 k-points) on 4 vCPUs (AMD EPYC).", "Together these used 8.0 vCPU-minutes."]}}